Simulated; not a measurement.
{"formula": "Sr5Sn2Bi6", "space_group": "Pbam", "property": "relaxed structure and formation energy", "method": {"name": "r²SCAN+rVV10", "program": "dft"}, "notes": ["A learned potential took the relaxation's first steps, and DFT finished it. No distortion of lower symmetry was looked for, except any that an order of spins or orbitals brings, so the crystal may be unstable against one.", "The hull is built from a list of measured and predicted phases of these elements, in the same method. Most of those were relaxed by a learned potential and then loosely by DFT, which in a few left the potential's cell as it was.", "Without spin–orbit coupling, which lowers free atoms of Tl, Pb, Bi and Po, the cohesive energy is too high.", "A label such as Sr1 counts that element's sites, in the structure's order.", "The formation energy is relative to fcc Sr (ferromagnetic in r²SCAN+rVV10, unlike the real metal; the moments lower that metal by about 8 meV per Sr atom), grey Sn and rhombohedral Bi.", "Our list of phases has no other structure of this formula, so none was compared."], "caution": "Some of these results are doubtful; see the notes after them.", "values": {"formation_energy_eV_per_atom": -0.802, "energy_above_hull_meV_per_atom": 0, "cohesive_energy_eV_per_atom": 3.26, "band_gap_eV": 0.0, "states_at_fermi_level_per_eV_per_atom": 0.04, "unenhanced_sommerfeld_coefficient_mJ_per_K2_per_mol_of_atoms": 0.09, "density_g_per_cm3": 6.83, "volume_Å3_per_atom": 36.08, "magnetic_order": "none", "formation_energy_with_spin_orbit_eV_per_atom": -0.801, "band_gap_with_spin_orbit_eV": 0.0, "states_at_fermi_level_with_spin_orbit_per_eV_per_atom": 0.1, "dimensions_of_bonding": 3, "is_polar": false, "nearest_neighbours_Å": {"Sn–Bi": 2.94, "Sr–Bi": 3.39}, "neighbours": {"Sr1": "6 Bi (2 at 3.45 and 4 at 3.46 Å) and 4 Sn at 4.03 Å", "Sr2": "6 Bi (2 at 3.39, 2 at 3.42 and 2 at 3.44 Å) and 2 Sn at 3.81 Å", "Sr3": "7 Bi at 3.48 to 3.70 Å and 2 Sn at 4.00 Å", "Sn": "4 Bi (1 at 2.94, 1 at 2.98 and 2 at 2.99 Å) and 6 Sr (2 at 3.81, 2 at 4.00 and 2 at 4.03 Å)", "Bi1": "2 Sn at 2.99 Å (103° apart) and 4 Sr (2 at 3.44, 1 at 3.45 and 1 at 3.49 Å)", "Bi2": "1 Sn at 2.98 Å, 6 Sr (2 at 3.39, 2 at 3.48 and 2 at 3.70 Å) and 1 Bi at 3.44 Å", "Bi3": "1 Sn at 2.94 Å and 6 Sr (2 at 3.42, 2 at 3.46 and 2 at 3.50 Å)"}, "lowest_mixture_of_other_formulas": [{"formula": "Sr2Bi3", "space_group": "Pnna", "share_of_atoms": 0.714, "formation_energy_eV_per_atom": -0.855, "structure_is_from": "the Materials Project"}, {"formula": "Sr3Sn4Bi", "space_group": "I4/mcm", "share_of_atoms": 0.264, "formation_energy_eV_per_atom": -0.726, "structure_is_from": "the Materials Project"}, {"formula": "Sn", "share_of_atoms": 0.022}], "energy_above_that_mixture_meV_per_atom": 0}, "structure": {"cell": {"a": 13.485, "b": 14.906, "c": 4.666}, "sites": [["Sr", "2a", 0, 0, 0], ["Sr", "4g", 0.1303, 0.2476, 0], ["Sr", "4g", 0.1413, 0.5622, 0], ["Sn", "4h", 0.2112, 0.89, 0.5], ["Bi", "4g", 0.1204, 0.7955, 0], ["Bi", "4h", 0.068, 0.4026, 0.5], ["Bi", "4h", 0.1664, 0.0828, 0.5]], "relaxed_in": "r²SCAN+rVV10", "before_relaxation": {"source": "a guess, made by putting other elements into another crystal's structure, and relaxing or resizing it with learned potentials", "space_group": "Pbam", "cell": {"a": 13.612, "b": 14.953, "c": 4.744}, "sites": [["Sr", "2a", 0, 0, 0], ["Sr", "4g", 0.127, 0.2495, 0], ["Sr", "4g", 0.1437, 0.5642, 0], ["Sn", "4h", 0.2116, 0.8924, 0.5], ["Bi", "4g", 0.1254, 0.7983, 0], ["Bi", "4h", 0.0677, 0.4067, 0.5], ["Bi", "4h", 0.1647, 0.0845, 0.5]]}}, "notes_on_the_results": {"notes": ["The values with spin–orbit coupling rest on a further run, with no atom moved. All the others leave it out. The coupling's change in the states at the Fermi level is only rough, above all near a band's edge, since its tetrahedra aren't corrected for the bands' curvature. The states vary steeply with energy near the Fermi level, so their average can be far from the density at that level itself.", "The states at the Fermi level are averaged over about 0.1 eV. Its bands overlap so little that this average may be what gives it most of them, so they and the Sommerfeld coefficient are only rough.", "The relaxed crystal is itself among the listed phases, one built by analogy with a form of Sr₅Sn₂As₆.", "No moments survive from a start with parallel spins.", "It has no gap, as the valence and conduction bands overlap, by at least 0.09 eV.", "With spin–orbit coupling it has no gap, as the valence and conduction bands overlap by at least 0.05 eV. Without it there is none, as they overlap by at least 0.09 eV. The two overlaps come from different k-points, so a change in them needn't all be the coupling's.", "Its bands, in r²SCAN+rVV10, touch or overlap only slightly, and that functional can close a real gap."], "on_the_method": {"known_error": "On compounds with a large volume per atom in our tests, it missed measured formation enthalpies by 0.06 eV per atom and volumes by 1.7% on average. Its competing phases and elements may have used any of our builds. Put on one zero, their energies agreed within 0.13 meV per atom in nine of ten, but about one magnetic run in fifty ended in another state."}}, "run_times": {"relaxation_and_ground_state": ["The learned potential PET-MAD, first guess at the structure, which DFT may not use (26 atoms): 10 s on 4 vCPUs (AMD EPYC).", "r²SCAN+rVV10 single point, 3 runs (26 atoms): from 12 s (40 k-points, spin-polarised, light settings) to 30 s (12 k-points, spin-polarised) on 16 vCPUs, summing to 61 s.", "r²SCAN+rVV10 relaxation, 2 runs (26 atoms): 27 s (108 k-points, 2 steps) and 60 s (40 k-points, 8 steps) on 16 vCPUs.", "r²SCAN+rVV10 single point with band energies, 2 runs (26 atoms, 48 k-points): 48 s (bands at 15 k-points) and 2.1 min (bands at 74 k-points) on 16 vCPUs (Intel Xeon).", "r²SCAN+rVV10 single point with density of states (26 atoms, 24 k-points, 192-point k-mesh for the density of states): 32 s on 16 vCPUs (AMD EPYC).", "r²SCAN+rVV10+SOC single point with density of states (26 atoms, 24 k-points, 192-point k-mesh for the density of states): 36 min on 16 vCPUs (Intel Xeon).", "r²SCAN+rVV10+SOC single point with band energies (26 atoms, 24 k-points, bands at 11 k-points): 1.9 min on 16 vCPUs (AMD EPYC).", "Together these used 12 vCPU-hours."]}}